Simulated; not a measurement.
{"formula": "Sm2O3", "space_group": "C2/m", "property": "relaxed structure and ground state", "method": {"name": "r²SCAN0", "program": "our DFT code", "in_general": "The crystal is relaxed with density functional theory in our DFT code, a plane-wave PAW code, using r²SCAN0, a hybrid of r²SCAN with a quarter of exact exchange, with spin. DFT starts from a learned potential's guess (PET-MAD or PET-OMat) where that lies near the starting structure, and from the starting structure too where the guess goes far. A few collinear magnetic orders are tried wherever a moment survives, and the relaxation keeps the starting symmetry unless such an order lowers it. All this is at 0 K, for perfectly ordered crystals, without zero-point energy, spin–orbit coupling, a Hubbard U or long-range dispersion forces. Here r²SCAN relaxes each crystal first and searches its magnetic orders. r²SCAN0 then relaxes it again on a coarser k-mesh, and its energy is corrected to the usual mesh by the change that r²SCAN shows between the two. In HSE06, where we tested it, that leaves an error of about 2 meV per atom in an insulator, and up to 20 in a metal. Where both functionals give a crystal no moments and a gap of over 0.15 eV, and r²SCAN shows that the coarser mesh displaces its structure, that is corrected in the same way.", "caveats": ["Holding 4f in the core can leave false steps in formation energy against La and Lu, which keep it in the valence. We haven't measured them in r²SCAN0. A frozen 4f shell overstates the lanthanides' contraction. In our r²SCAN tests against measured cells, insulators' volumes were typically 2% too large with Pr or Nd and 1 to 2% too small with Dy to Tm, against 0.5% too large with Y, La or Lu.", "Our PAW files hold the 4f electrons of Sm in the core, as those of a trivalent ion, so its 4f moments and levels are left out unless a method treats that shell by name."]}, "notes": ["Sm is calculated as trivalent, with its 4f electrons held in the core, so their moment and levels are left out. Its PAW file is pslibrary's, regenerated by Quantum ESPRESSO 7.5's atomic code with an added f projector that was set by agreement with VASP.", "Holding 4f in the core can leave false steps in formation energy against La and Lu, which keep it in the valence. We haven't measured them in r²SCAN0. A frozen 4f shell overstates the lanthanides' contraction. In our r²SCAN tests against measured cells, insulators' volumes were typically 2% too large with Pr or Nd and 1 to 2% too small with Dy to Tm, against 0.5% too large with Y, La or Lu."], "structure": {"cell": {"a": 14.176, "b": 3.602, "c": 8.824, "beta": 99.87}, "sites": [["Sm", "4i", 0.135, 0, 0.4878], ["Sm", "4i", 0.1903, 0, 0.1377], ["Sm", "4i", 0.4662, 0, 0.1879], ["O", "2a", 0, 0, 0], ["O", "4i", 0.027, 0, 0.6559], ["O", "4i", 0.296, 0, 0.3745], ["O", "4i", 0.3248, 0, 0.0278], ["O", "4i", 0.3714, 0, 0.7154]], "relaxed_in": "r²SCAN0", "starting_structure": "a measured one from the Crystallography Open Database", "before_relaxation": {"space_group": "C2/m", "cell": {"a": 14.197, "b": 3.627, "c": 8.856, "beta": 99.99}, "sites": [["Sm", "4i", 0.1346, 0, 0.49], ["Sm", "4i", 0.19, 0, 0.1378], ["Sm", "4i", 0.4663, 0, 0.1879], ["O", "2a", 0, 0, 0], ["O", "4i", 0.0259, 0, 0.6562], ["O", "4i", 0.2984, 0, 0.3738], ["O", "4i", 0.325, 0, 0.0265], ["O", "4i", 0.3711, 0, 0.7136]]}}, "values": {"volume_Å3_per_atom": 14.8, "density_g_per_cm3": 7.83, "formation_energy_eV_per_atom": -3.756, "band_gap_eV": 6.36, "least_direct_gap_eV": 6.5, "magnetic_order_without_4f_moments": "none"}, "measured": ["Measured at an unlisted temperature: a = 14.197 Å, b = 3.627 Å, c = 8.856 Å and β = 99.99° (Schleid and Meyer, Journal of the Less-Common Metals 149, 73, 1989; COD 1530724). The relaxed volume is 1.2% smaller. In the measured cell, the relaxed fractional coordinates put every atom within 0.04 Å of its measured place."], "notes_on_the_results": {"notes": ["Relaxed Sm₂O₃: space group C2/m, 15 atoms in the primitive cell, 14.80 Å³ per atom, 7.83 g/cm³", "Neighbours: Sm1 has 7 O at 2.30 to 2.64 Å. Sm2 has 7 O (6 at 2.28 to 2.46 and 1 at 2.76 Å). Sm3 has 6 O at 2.25 to 2.55 Å [SmO₆ octahedron, uneven bonds, angles 81 to 109°; 1 more O at 3.15 Å]. O1 has 6 Sm (4 at 2.55 and 2 at 2.76 Å). O2 has 4 Sm (2 at 2.26, 1 at 2.31 and 1 at 2.43 Å). O3 has 4 Sm (2 at 2.30, 1 at 2.35 and 1 at 2.64 Å). O4 has 4 Sm (1 at 2.25, 1 at 2.28 and 2 at 2.31 Å). O5 has 5 Sm (1 at 2.31, 2 at 2.46 and 2 at 2.53 Å). The shortest Sm–Sm distance is 3.31 Å.", "Formation energy: −3.756 eV per atom, from rhombohedral Sm (space group R-3m, with weak ferrimagnetic 5d moments in r²SCAN0) and O₂ molecules.", "Magnetism: no moments. Sm's 4f moment is left out, since its 4f electrons are held in the core.", "r²SCAN had relaxed the crystal to 14.96 Å³ per atom.", "Band gap (r²SCAN0): 6.36 eV, indirect, from Γ to the zone-boundary point k = (1, 0, 0). The least direct gap is 6.50 eV, at a point near k = (0.88, 0, −0.06). On this structure r²SCAN's gap is 4.30 eV, and its least direct gap is 4.42 eV. Here k is in the reciprocal axes of the conventional cell."]}, "run_times": {"this_calculation": ["Our DFT code, r²SCAN single point, 2 runs (15 atoms): 4 s (15 k-points) and 44 s (60 k-points, spin-polarised) on 4 vCPUs.", "Our DFT code, r²SCAN single point, 2 runs (15 atoms, 200 k-points): 4 s each on 16 vCPUs (AMD EPYC).", "Our DFT code, r²SCAN relaxation (15 atoms, 60 k-points, 7 steps): 12 s on 16 vCPUs (AMD EPYC).", "Our DFT code, r²SCAN0 relaxation (15 atoms, 15 k-points, 6 steps): 98 s on 16 vCPUs (AMD EPYC).", "Our DFT code, r²SCAN single point with band energies (15 atoms, 60 k-points, bands at 88 k-points): 6 s on 16 vCPUs (AMD EPYC).", "Our DFT code, r²SCAN single point with band energies, 2 runs (15 atoms, 60 k-points): 8 s (bands at 11 k-points) and 17 s (bands at 32 k-points) on 4 vCPUs.", "Our DFT code, r²SCAN0 single point with band energies (15 atoms, 30 k-points, bands at 5 k-points): 2.1 min on 16 vCPUs (Intel Xeon).", "Together these used 72 vCPU-minutes."]}}